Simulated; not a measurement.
{"formula": "TiFeAl5", "space_group": "P4/mmm", "property": "Bader charges", "method": {"name": "r²SCAN, with Bader's analysis of the density", "program": "our DFT code", "known_error": "In our tests on over 100 crystals, our DFT code's and VASP's mean charges of an element differed by 0.01 e in the median, and by about 0.3 e at most, in perchlorates, where our DFT code's match a calculation with all the electrons."}, "notes": ["Sites are numbered by element in the order of the structure's list, and are given only where an element's atoms differ by 0.05 e or more.", "A Bader charge is not an oxidation state: in a salt it's usually smaller, and in an alloy it also counts how the atoms share the space.", "Our own script averages the atoms' charges, and gives any maximum of the density on a bond between two like atoms of a non-metal or metalloid to those atoms.", "Electrons between the atoms, as in an electride, count as an atom's unless the density has a maximum there.", "The remaining notes are on the crystal's structure and ground state.", "r²SCAN puts the magnetic metals Cr, Fe and Co too low in energy beside many of their compounds, so one that has been made can seem unstable, most of all where that element is among its competing phases.", "r²SCAN can give a metal moments that are too large, or that the real one lacks, and can choose the wrong order."], "values": {"mean_charges_e": {"Ti": 1.01, "Fe": -3.88, "Al": 0.57}, "charges_of_unlike_sites_e": {"Al1": -0.65, "Al2": 0.88}, "mean_basin_volumes_Å3": {"Ti": 12.0, "Fe": 29.4, "Al": 13.2}}, "structure": {"cell": {"a": 4.043, "c": 6.564}, "sites": [["Ti", "1a", 0, 0, 0], ["Fe", "1b", 0, 0, 0.5], ["Al", "1c", 0.5, 0.5, 0], ["Al", "4i", 0, 0.5, 0.2986]], "relaxed_in": "r²SCAN", "starting_structure": "a calculated one from the Alexandria database"}, "ground_state": {"method": "r²SCAN", "program": "our DFT code", "energy_above_hull_meV_per_atom": 42, "magnetic_order": "antiferromagnetic"}, "run_times": {"this_property": ["Our DFT code, r²SCAN single point with Bader charges (14 atoms, 400 k-points, spin-polarised): 37 s on 16 vCPUs (AMD EPYC)."]}}